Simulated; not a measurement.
{"formula": "NaBiO2", "space_group": "C2/c", "property": "lattice thermal conductivity", "of": {"temperature_K": 300}, "method": {"name": "the phonons' Boltzmann equation with three-phonon, four-phonon and isotope scattering, and wave-like tunnelling between branches, on forces from r²SCAN", "program": "The DFT code, phono3py 4.13 and FourPhonon 1.3, with our own scripts for the force constants", "known_error": "In our tests near 300 K, some in PBEsol, crystals that were too anharmonic for this method or had imaginary modes came out at 0.3 to 4 times the measured value."}, "notes": ["Wavevectors q are in the reciprocal axes of the conventional cell.", "The vibrations are calculated without spin–orbit coupling, which can shift them with such heavy atoms.", "The remaining notes are on the crystal's structure and ground state.", "The gap in r²SCAN is typically 20 to 30% too narrow, by our tests."], "caution": "Some of these results are doubtful; see the notes after them.", "values": {"conductivity_W_per_m_K": null}, "structure": {"cell": {"a": 7.374, "b": 7.223, "c": 5.883, "beta": 127.64}, "sites": [["Na", "4e", 0, 0.1275, 0.25], ["Bi", "4e", 0, 0.6182, 0.25], ["O", "8f", 0.2114, 0.4237, 0.249]], "relaxed_in": "r²SCAN", "starting_structure": "a measured one from the Crystallography Open Database"}, "ground_state": {"method": "r²SCAN", "program": "dft", "energy_above_hull_meV_per_atom": 0, "magnetic_order": "none"}, "notes_on_the_results": {"notes": ["The conductivity isn't settled, since at 300 K the calculated widths of its phonons are on average 9.9% of their frequencies, and we trust this perturbation theory only up to 8%. Without four-phonon scattering, whose calculated rates are unsure once they are so high, the mean width would be 5.5%. The fitted force constants give no imaginary phonon.", "The solution itself came to 1.63 W/(m K), as a mean over directions. That and the figures below may be far off, and count as no values. In our tests, crystals that were too anharmonic mostly came out at 0.4 to 0.9 times their measured conductivities, but CuI at 4 times. The force constants were fitted to the forces in 178 randomly displaced supercells, with Born charges found by perturbation theory with r²SCAN.", "By direction, the solution came to 1.47 W/(m K) along a, 1.03 along b and 2.13 along c, and its principal values are 1.03, 1.46 and 2.41. The lowest lies along b.", "The heat capacity is 2.33 MJ/(m³ K). In displacements as large as classical thermal motion's, the cubic forces are 20% of the harmonic ones. The strongest bonds set that figure, which says little of a loosely held atom. Over all the modes, most of which carry little heat, the phonons' widths are on average 9.9% of their frequencies, and would be 5.5% without four-phonon scattering. Four-phonon collisions make 19% of the scattering of those that carry the heat.", "Half of the heat is carried by phonons below 42 cm⁻¹, and nine tenths below 478, in a spectrum that reaches 594. Half is carried by free paths of over 8.8 nm, in modes that hold 1.4% of the heat capacity. Half is carried by phonons that are faster than 2.0 km/s, and half by those that live longer than 5.2 ps. These medians follow whichever modes still carry the heat, so more scattering can raise them. Those figures are of the mean over directions. In the worst one, half of the heat is carried by modes that hold 0.87% of the heat capacity, and the carriers' velocities have a median component that way of 1.5 km/s, and their lifetimes a median of 4.0 ps. In the best, those are 0.53%, 1.9 km/s and 6.7 ps.", "By frequency, in steps of 100 cm⁻¹ from zero, the shares of the heat are 71, 5, 6, 3, 8 and 8%. By branch, counted from the lowest at each wavevector, the first 6 carry 15, 27, 26, 2, 0 and 1%, and the other 18 together 28%.", "These are the 8 modes with the largest shares of the heat on this mesh of 1,134 wavevectors, each with its number of equivalent wavevectors, its frequency, speed and lifetime, and their joint share: branch 2 at q = (0, 0, 1/9), ×2, 20 cm⁻¹, 2.4 km/s, 51 ps, 2.7%; branch 3 at q = (1/7, 0, 0), ×2, 31 cm⁻¹, 3.7 km/s, 19 ps, 2.4%; branch 3 at q = (1/7, 1/9, 0), ×4, 34 cm⁻¹, 3.5 km/s, 13 ps, 2.3%; branch 3 at q = (1/7, 0, −1/9), ×2, 29 cm⁻¹, 4.1 km/s, 16 ps, 2.2%; branch 3 at q = (1/7, 1/9, −1/9), ×4, 30 cm⁻¹, 3.8 km/s, 11 ps, 2.2%; branch 2 at q = (0, 1/9, 0), ×2, 9 cm⁻¹, 1.8 km/s, 110 ps, 2.2%; branch 3 at q = (0, 0, 1/9), ×2, 34 cm⁻¹, 4.0 km/s, 15 ps, 2.2%; branch 3 at q = (0, 1/9, 1/9), ×4, 36 cm⁻¹, 3.6 km/s, 11 ps, 2.0%. The modes nearest Γ also stand for the longer waves that the mesh misses, so their shares, and those of the lowest frequencies, depend on the mesh. The four-phonon rates are sampled at random, so the lifetime and share of a mode that is scattered mostly that way can be far off.", "It would be 22% higher without four-phonon scattering, the same with one isotope of each element, and the same by relaxation times, which treat every collision as resisting the flow. Tunnelling between modes gives 18% of it, or 0.30 W/(m K), which is left out of the shares of the heat above. Our own correction for the longest sound waves, which phono3py's mesh samples poorly, gives 10% of the conductivity. In grains of 100 nm, whose walls scatter every phonon, it is 1.40 W/(m K), or 86% as much. That includes 0.30 W/(m K) of tunnelling, which was calculated again with the walls' scattering added to the modes' widths. Of the heat in those grains, tunnelling aside, half is carried below 49 cm⁻¹ and nine tenths below 491, and the lowest three branches carry 63%. With tunnelling, the conductivity within such a grain is 1.32 W/(m K) along a, 0.88 along b and 1.83 along c. Tunnelling isn't calculated again for the mean values without four-phonon scattering and with one isotope of each element, but is held at 0.30 W/(m K).", "By the fitted force constants, the lowest optical mode at Γ is 76 cm⁻¹, with 88% of its kinetic energy on Bi; and the lowest mode of the waves that double the cell, at q = (1/2, 1/2, 0), is 34 cm⁻¹, with 92% of its kinetic energy on Bi. Under 40 cm⁻¹ the fit can be off by tens of cm⁻¹, and can hide a weak instability. A mode can be low because its atoms are heavy, so these shares needn't show which atom is held most loosely.", "At 300 K its phonons are strongly damped. Heat then also shifts their frequencies, which is left out, and can change the value by a third or more.", "A separate calculation of its harmonic spectrum, by frozen waves, found no imaginary mode at its own wavevectors."]}, "run_times": {"this_property": ["Drawing of randomly displaced supercells: 2 s on 4 vCPUs (AMD EPYC).", "r²SCAN single point, 64 runs: from 7 s (40 atoms, 12 k-points) to 14 s (40 atoms, 24 k-points) on 16 vCPUs (AMD EPYC), summing to 11 min.", "r²SCAN single point, 118 runs: from 11 s (24 atoms, 16 k-points) to 29 s (32 atoms, 18 k-points) on 4 vCPUs (AMD EPYC), summing to 33 min.", "r²SCAN DFPT permittivity and Born charges with their ground state (8 atoms, 120 k-points, further k-points of its own for the field's response): 12 s on 16 vCPUs (AMD EPYC).", "phono3py and FourPhonon, phonon Boltzmann transport with three-phonon scattering and randomly sampled four-phonon processes, after a fit of force constants to given forces (8 atoms, 1,134 three-phonon q-points): 4.6 min on 16 vCPUs (AMD EPYC).", "Together these used 6.3 vCPU-hours."]}}